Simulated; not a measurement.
{"material": "amorphous As₂₉Ge₁₉Si₁₁Se₄₁", "nominal_atomic_percent": {"As": 29.0, "Ge": 19.0, "Se": 41.0, "Si": 11.0}, "how_its_cells_were_made": "A learned potential (a NEP) cooled 6 melts of about 100 atoms (starting temperature 1200 K) at 0.7 K/ps, under 0.3 GPa, and another, PET-MAD, annealed them. VASP, in r²SCAN+rVV10 without spin, then relaxed each glass's atoms and volume at 0 K. The melts were cooled under a load, which was chosen to bring six trial glasses near their measured densities. So fast a quench leaves more disorder than a real glass has, and the composition may really crystallise or unmix.", "cell": "Number 6 of 6. One cell's values scatter about the glass's.", "atoms_in_the_cell": {"As": 30, "Ge": 19, "Se": 42, "Si": 11}, "structure": {"method": "A learned potential's quench, last relaxed in r²SCAN+rVV10 by our DFT code.", "cubic_cell_side_angstrom": 14.15, "positions_angstrom": {"As": [[0.42, 13.21, 9.21], [2.55, 4.77, 2.5], [11.5, 11.52, 3.86], [10.7, 4.4, 1.64], [8.81, 2.93, 2.31], [2.28, 2.89, 0.92], [7.75, 12.44, 11.71], [10.66, 10.43, 7.8], [1.55, 14.08, 11.36], [6.68, 6.84, 7.49], [9.18, 11.94, 6.58], [6.74, 6.1, 5.08], [9.67, 3.15, 4.61], [7.63, 6.97, 11.84], [13.25, 10.73, 5.48], [4.63, 14.09, 9.65], [9.38, 7.5, 10.15], [6.19, 12.17, 9.81], [13.53, 0.89, 12.15], [9.17, 12.9, 1.67], [5.62, 3.95, 5.37], [6.17, 8.78, 10.94], [9.3, 11.18, 10.22], [8.0, 1.54, 7.75], [1.05, 11.71, 11.95], [6.75, 11.57, 6.83], [7.9, 9.32, 9.24], [7.05, 11.8, 4.33], [9.21, 5.57, 5.03], [12.64, 10.87, 1.76]], "Ge": [[8.78, 13.65, 4.05], [12.59, 12.17, 7.38], [2.09, 12.14, 14.12], [10.01, 0.99, 1.34], [3.45, 4.0, 13.15], [6.06, 5.03, 1.13], [13.26, 7.69, 4.88], [0.77, 2.22, 7.18], [0.72, 6.57, 1.53], [10.2, 9.34, 11.61], [10.11, 9.5, 4.1], [6.82, 4.98, 10.67], [6.42, 13.8, 7.9], [7.5, 2.32, 5.43], [9.89, 14.13, 7.52], [4.28, 7.71, 7.47], [5.47, 3.28, 11.92], [4.85, 3.84, 2.99], [7.08, 10.27, 12.65]], "Se": [[13.24, 2.7, 8.81], [2.34, 10.21, 1.29], [1.43, 7.71, 12.45], [14.09, 6.56, 6.97], [5.88, 4.81, 8.48], [13.41, 5.45, 3.32], [0.18, 2.26, 4.85], [11.78, 0.07, 6.14], [7.76, 9.61, 3.62], [7.12, 13.57, 0.63], [4.86, 11.82, 3.31], [13.05, 6.04, 10.64], [10.68, 0.06, 9.82], [2.06, 4.19, 11.24], [8.85, 3.65, 10.57], [4.24, 1.8, 1.99], [0.84, 12.06, 4.46], [1.21, 8.5, 3.77], [5.68, 9.92, 0.4], [4.48, 6.11, 13.81], [4.15, 13.25, 13.82], [13.97, 4.69, 14.12], [12.41, 9.31, 12.51], [10.03, 1.39, 13.09], [6.67, 0.8, 3.85], [10.19, 5.21, 13.55], [10.81, 7.95, 2.39], [3.19, 7.14, 9.5], [12.22, 0.81, 2.2], [3.45, 6.68, 5.47], [0.16, 9.42, 9.26], [3.15, 10.76, 11.09], [9.07, 9.45, 13.67], [6.09, 1.1, 11.18], [12.43, 13.01, 12.96], [1.56, 0.0, 7.36], [1.04, 13.85, 1.21], [2.52, 3.77, 7.57], [10.38, 8.52, 6.27], [7.55, 6.81, 1.55], [6.95, 3.09, 13.87], [3.5, 10.0, 7.48]], "Si": [[1.69, 5.41, 6.2], [0.65, 10.49, 2.8], [12.89, 0.67, 9.8], [0.53, 5.59, 12.2], [5.49, 12.05, 1.1], [2.46, 9.33, 9.41], [9.45, 6.14, 2.71], [13.78, 8.16, 11.1], [13.04, 13.15, 1.03], [9.08, 3.43, 12.8], [0.99, 4.3, 4.26]]}}, "density": {"method": "The volume that VASP's r²SCAN+rVV10 gave after the learned potential's quench.", "known_error": "It was about 4% under the measured density in 32 chalcogenide glasses and films.", "g_per_cm3": 4.25}, "thermal_conductivity": {"method": "Calculated by the harmonic theory of Allen and Feldman, in r²SCAN+rVV10 without spin, by our plane-wave PAW DFT code. That relaxed the cell's atoms again at its volume, to 0.003 eV/Å, and found its force constants by perturbation theory, at 300 eV and Γ. They were interpolated to 4×4×4 wavevectors, with the long-ranged forces of the Born charges. A mode's diffusivity sums its couplings to the others by the heat flux, and we gave that sum's delta function a Gaussian's standard deviation of 0.47 meV, which is four spacings of the lower half of the modes. The modes have Bose–Einstein statistics, and the structure is frozen at every temperature. Anharmonicity, the long free paths of sound waves, any electrons' heat and a film's interfaces are left out.", "known_error": "It usually reads low, and it failed its check on changes. For about 35 chalcogenide glasses and films at room temperature, it gave a median of about 0.75 of the measured value, and 0.6 to 1.15 for eight in ten. Most bulk selenides read about 0.7, as did Ge₂Sb₂Te₅, the best-measured film, while one laboratory's films and two Te-rich glasses mostly read high. It followed the changes among bulk Ge–Ga–Se glasses, but among like tellurides it did worse than assuming none. Other temperatures are unchecked, and many such glasses soften or crystallise below 600 K.", "at_300_k_w_per_m_k": 0.163, "along_x_y_and_z_at_300_k_w_per_m_k": [0.151, 0.155, 0.182], "by_temperature_w_per_m_k": {"100 K": 0.144, "150 K": 0.155, "200 K": 0.159, "250 K": 0.161, "300 K": 0.163, "400 K": 0.164, "500 K": 0.165, "600 K": 0.165}}, "dielectric_response": {"method": "Perturbation theory in r²SCAN+rVV10 by our DFT code, on one shifted k-point, with the ions' part from the harmonic modes at Γ. One soft mode can dominate that part in a cell.", "known_error": "These weren't checked against measurements, and defect levels in a quenched cell's gap can inflate them. In 99 chalcogenide cells the electronic constant was a median 6% above that of a method in VASP, and the static one 9%. In this cell, the program warned that the k-points may be too few for this response.", "electronic_dielectric_constant": 8.66, "static_dielectric_constant": 11.6, "mean_born_charges_e": {"As": 0.07, "Ge": 1.88, "Se": -1.51, "Si": 2.33}}, "run_times": ["r²SCAN+rVV10 relaxation, perturbation theory with a field and Allen–Feldman sums in our DFT code (102 atoms): 920 s on 16 vCPUs (AMD EPYC)."]}